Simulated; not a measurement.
{"formula": "Y2O3", "space_group": "Ia-3", "property": "core-level binding energy in X-ray photoemission", "of": {"line": "Y 3d5/2"}, "method": {"name": "HSE06 without the valence electrons' spin–orbit coupling, with a core electron taken out of one atom in a supercell of 40 atoms, and the valence electrons relaxed (ΔSCF)", "program": "our DFT code", "known_error": "In our tests without moments, this calculation in HSE06 put 15 measured lines of elements past Ti too low by 0.4 to 2.8 eV, so only differences between one element's crystals should be set against measurements."}, "notes": ["The hole leaves the supercell charged. Our DFT code adds 0.66 eV for its periodic images, with the electrons' permittivity of 3.7 that it gives in r²SCAN.", "Counted from the valence band's top, an energy tells as much of that top as of the atom's charge, and a spectrum that is counted from the Fermi level would lie higher.", "The sites of Y are numbered as the structure lists them, and a value without a site is the mean over its atoms.", "The energies are the calculation's own, with no measured line to set their scale. In the supercell, our DFT code's search for a lower state of the electrons was off. Satellites, vibrations and surfaces are left out.", "The remaining notes are on the crystal's structure and ground state.", "The gap in r²SCAN is typically 20 to 30% too narrow, by our tests."], "caution": "The crystal's structure or ground state is in some doubt; see the notes after the results.", "structure": {"cell": {"a": 10.61}, "sites": [["Y", "8a", 0, 0, 0], ["Y", "24d", 0.2826, 0, 0.25], ["O", "48e", 0.0983, 0.1408, 0.6299]], "relaxed_in": "r²SCAN", "starting_structure": "a measured one from the Crystallography Open Database"}, "values": {"binding_energy_from_the_valence_band_top_eV": 152.83, "binding_energy_from_the_valence_band_top_by_site_eV": {"Y1": 152.9, "Y2": 152.8}, "counted_from": "the valence band's top"}, "ground_state": {"method": "r²SCAN", "program": "our DFT code", "energy_above_hull_meV_per_atom": 0, "magnetic_order": "none"}, "notes_on_the_results": {"notes": ["The same calculation in plain r²SCAN gives a mean of 154.85 eV. Part of that difference is the core's own, and alike in all of the element's crystals.", "The remaining notes are on the crystal's structure and ground state.", "Only estimates put some other structures of this formula higher, so one may still be lower. They rest partly on a stored DFT result in ABINIT's r²SCAN, shifted by a fit to the scale of our DFT code's r²SCAN, and partly on structures that a learned potential relaxed, and DFT didn't."]}, "run_times": {"this_property": ["Our DFT code, HSE06 single point (40 atoms, 2×2×2 k-mesh): 19 s on 16 vCPUs (AMD EPYC).", "Our DFT code, r²SCAN DFPT permittivity and Born charges with their ground state (40 atoms, 3×3×3 k-mesh, 3×3×3 k-mesh for the density and further k-points of its own for the field's response): 33 s on 16 vCPUs (AMD EPYC).", "pydefect, image-charge correction: 3 s on 4 vCPUs (AMD EPYC).", "Our DFT code, HSE06 ΔSCF core-level binding energy from a ground state and a spin-polarised core-hole run, 2 runs (40 atoms, 2×2×2 k-mesh): 4.0 to 8.4 min each on 16 vCPUs (AMD EPYC).", "Our DFT code, r²SCAN single point (40 atoms, 2×2×2 k-mesh): 8 s on 4 vCPUs (AMD EPYC).", "Our DFT code, r²SCAN ΔSCF core-level binding energy from a ground state and a spin-polarised core-hole run, 2 runs (40 atoms, 2×2×2 k-mesh): 23 to 36 s each on 16 vCPUs (AMD EPYC).", "Together these used 3.8 vCPU-hours."]}}